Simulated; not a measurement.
{"formula": "C16H14S2", "space_group": "P-1", "property": "Bader charges", "method": {"name": "r²SCAN+rVV10, with Bader's analysis of the density", "program": "our DFT code", "known_error": "In our tests on over 100 crystals, our DFT code's and VASP's mean charges of an element differed by 0.01 e in the median, and by about 0.3 e at most, in perchlorates, where our DFT code's match a calculation with all the electrons."}, "notes": ["Sites are numbered by element in the order of the structure's list, and are given only where an element's atoms differ by 0.05 e or more.", "A Bader charge is not an oxidation state: in a salt it's usually smaller, and in an alloy it also counts how the atoms share the space.", "Our own script averages the atoms' charges, and gives any maximum of the density on a bond between two like atoms of a non-metal or metalloid to those atoms.", "The remaining notes are on the crystal's structure and ground state.", "In a crystal of molecules, the gap in r²SCAN+rVV10 was typically 35 to 45% narrower than by G₀W₀ in our tests."], "values": {"mean_charges_e": {"C": -0.04, "H": 0.04, "S": 0.01}, "charges_of_unlike_sites_e": {"C1": -0.11, "C2": -0.03, "C3": -0.02, "C4": -0.03, "C5": -0.03, "C6": -0.02, "C7": -0.02, "C8": -0.03, "C9": -0.02, "C10": -0.03, "C11": -0.11, "C12": -0.04, "C13": -0.03, "C14": -0.04, "C15": -0.02, "C16": -0.02}, "mean_basin_volumes_Å3": {"C": 9.0, "H": 6.5, "S": 25.9}}, "structure": {"cell": {"a": 5.973, "b": 9.085, "c": 11.066, "alpha": 79.02, "beta": 77.1, "gamma": 89.62}, "sites": [["C", "2i", 0.0411, 0.0379, 0.1934], ["C", "2i", 0.0512, 0.054, 0.3308], ["C", "2i", 0.0861, 0.7939, 0.2414], ["C", "2i", 0.0947, 0.809, 0.379], ["C", "2i", 0.1166, 0.0871, 0.6154], ["C", "2i", 0.1254, 0.1031, 0.7527], ["C", "2i", 0.2168, 0.5009, 0.819], ["C", "2i", 0.2343, 0.5301, 0.6731], ["C", "2i", 0.2535, 0.9339, 0.1875], ["C", "2i", 0.2618, 0.9501, 0.3246], ["C", "2i", 0.3647, 0.6474, 0.802], ["C", "2i", 0.3832, 0.6775, 0.6553], ["C", "2i", 0.3934, 0.415, 0.3613], ["C", "2i", 0.4095, 0.444, 0.2155], ["C", "2i", 0.4406, 0.4096, 0.8021], ["C", "2i", 0.4579, 0.4378, 0.6559], ["H", "2i", 0.0387, 0.1597, 0.3642], ["H", "2i", 0.0611, 0.4701, 0.8926], ["H", "2i", 0.1019, 0.6908, 0.2046], ["H", "2i", 0.1167, 0.7167, 0.4536], ["H", "2i", 0.0907, 0.5191, 0.6292], ["H", "2i", 0.2652, 0.0961, 0.5364], ["H", "2i", 0.279, 0.1213, 0.786], ["H", "2i", 0.2376, 0.3808, 0.4341], ["H", "2i", 0.2697, 0.4304, 0.1696], ["H", "2i", 0.3606, 0.7857, 0.5977], ["H", "2i", 0.4003, 0.9447, 0.1075], ["H", "2i", 0.4181, 0.972, 0.3545], ["H", "2i", 0.4632, 0.3036, 0.862], ["H", "2i", 0.4943, 0.3528, 0.5975], ["S", "2i", 0.0231, 0.1837, 0.0644], ["S", "2i", 0.321, 0.7738, 0.9079]], "relaxed_in": "r²SCAN+rVV10", "starting_structure": "a measured one from the Crystallography Open Database"}, "ground_state": {"method": "r²SCAN+rVV10", "program": "our DFT code", "energy_above_hull_meV_per_atom": 484, "magnetic_order": "none"}, "notes_on_the_results": {"notes": ["The remaining notes are on the crystal's structure and ground state.", "Its volume ends 7% smaller than in the measured structure from which it began. The calculation leaves out thermal and zero-point expansion."]}, "run_times": {"this_property": ["Our DFT code, r²SCAN+rVV10 single point with Bader charges (64 atoms, 72 k-points): 67 s on 16 vCPUs (Intel Xeon)."]}}